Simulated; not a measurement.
{"formula": "Ti6Ni7Ga16", "space_group": "Fm-3m", "property": "relaxed structure and formation energy", "method": {"name": "r²SCAN", "program": "dft", "known_error": "On alloys and other crystals with few anions or none in our tests, it missed measured formation enthalpies by 0.05 eV per atom and volumes by 1.5% on average. Its competing phases and elements may have used one too. Put on one zero, their energies agreed within 0.13 meV per atom in nine of ten, but about one magnetic run in fifty ended in another state."}, "notes": ["A learned potential took the relaxation's first steps, and DFT finished it. No distortion of lower symmetry was looked for, except any that an order of spins or orbitals brings, so the crystal may be unstable against one.", "The hull is built from a list of measured and predicted phases of these elements, in the same method. Most of those were relaxed by a learned potential and then loosely by DFT, which in a few left the potential's cell as it was.", "In our tests the cohesive energies of 22 transition metals missed by 0.4 eV per atom on average, and a compound carries its elements' errors in proportion.", "The states at the Fermi level are averaged over about 0.1 eV.", "A label such as Ni1 counts that element's sites, in the structure's order.", "The formation energy is relative to ω-Ti (lower in r²SCAN than its usual form), ferromagnetic fcc Ni and α-Ga.", "Our list of phases has no other structure of this formula, so none was compared."], "values": {"formation_energy_eV_per_atom": -0.452, "energy_above_hull_meV_per_atom": 36, "cohesive_energy_eV_per_atom": 4.11, "band_gap_eV": 0.0, "states_at_fermi_level_per_eV_per_atom": 0.3, "unenhanced_sommerfeld_coefficient_mJ_per_K2_per_mol_of_atoms": 0.72, "density_g_per_cm3": 7.41, "volume_Å3_per_atom": 14.01, "magnetic_order": "none", "dimensions_of_bonding": 3, "is_polar": false, "nearest_neighbours_Å": {"Ni–Ga": 2.42, "Ti–Ga": 2.59}, "neighbours": {"Ti": "8 Ga (4 at 2.59 and 4 at 2.87 Å), 4 Ni at 2.98 Å and 4 Ti at 3.43 Å", "Ni1": "8 Ga at 2.51 Å [cube]", "Ni2": "8 Ga (4 at 2.42 and 4 at 2.56 Å) and 4 Ti at 2.98 Å", "Ga1": "4 Ni (1 at 2.51 and 3 at 2.56 Å), 6 Ga (3 at 2.70 and 3 at 2.90 Å) and 3 Ti at 2.87 Å", "Ga2": "3 Ni at 2.42 Å, 3 Ti at 2.59 Å and 3 Ga at 2.70 Å"}, "lowest_mixture_of_other_formulas": [{"formula": "Ni2Ga3", "space_group": "P-3m1", "share_of_atoms": 0.379, "formation_energy_eV_per_atom": -0.426, "structure_is_from": "the Materials Project"}, {"formula": "TiGa2", "space_group": "I4_1/amd", "share_of_atoms": 0.352, "formation_energy_eV_per_atom": -0.483, "structure_is_from": "the Materials Project"}, {"formula": "TiNiGa", "space_group": "P-62m", "share_of_atoms": 0.269, "formation_energy_eV_per_atom": -0.58, "structure_is_from": "the Materials Project"}], "energy_above_that_mixture_meV_per_atom": 36}, "structure": {"cell": {"a": 11.758}, "sites": [["Ti", "24e", 0.2938, 0, 0], ["Ni", "4a", 0, 0, 0], ["Ni", "24d", 0, 0.25, 0.25], ["Ga", "32f", 0.1231, 0.1231, 0.1231], ["Ga", "32f", 0.3496, 0.3496, 0.3496]], "relaxed_in": "r²SCAN", "before_relaxation": {"source": "a calculated one from the Materials Project", "space_group": "Fm-3m", "cell": {"a": 11.86}, "sites": [["Ti", "24e", 0.3111, 0, 0], ["Ni", "4a", 0, 0, 0], ["Ni", "24d", 0, 0.25, 0.25], ["Ga", "32f", 0.121, 0.121, 0.121], ["Ga", "32f", 0.3435, 0.3435, 0.3435]]}}, "notes_on_the_results": {"notes": ["The relaxed crystal is itself among the listed phases, one from the Materials Project, and the Materials Project or the COD lists a sample in its space group.", "No lower state came from starting with parallel or opposed spins."]}, "run_times": {"relaxation_and_ground_state": ["The learned potential PET-OMat, first guess at the structure, which DFT may not use (29 atoms): 8 s on 4 vCPUs (Intel Xeon).", "r²SCAN single point, 4 runs (29 atoms): from 16 s (5×5×5 k-mesh, light settings) to 32 s (3×3×3 k-mesh, spin-polarised) on 4 vCPUs (AMD EPYC), summing to 85 s.", "r²SCAN single point, 9 runs: from 12 s (29 atoms, 5×5×5 k-mesh, spin-polarised, light settings) to 69 s (58 atoms, 54 k-points, spin-polarised, light settings) on 16 vCPUs (AMD EPYC), summing to 4.7 min.", "r²SCAN relaxation (29 atoms, 5×5×5 k-mesh, 9 steps): 27 s on 16 vCPUs (AMD EPYC).", "r²SCAN single point with band energies (29 atoms, 5×5×5 k-mesh, bands at 29 k-points): 42 s on 16 vCPUs (AMD EPYC).", "Together these used 1.7 vCPU-hours."]}}